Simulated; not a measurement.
{"formula": "Ti12TaSn3", "space_group": "Pmmm", "property": "magnetic ground state among collinear orders", "method": {"name": "r²SCAN", "program": "dft", "known_error": "On metals with no moment on V to Ni or in an f shell in our tests, it told rightly whether a magnet has a net moment or is an antiferromagnet in 4 of 7, gave moments to 7 of 18 that have no magnetic order, and made weak magnets' moments several times too large. Its competing phases and elements may have used any of our builds. Put on one zero, their energies agreed within 0.13 meV per atom in nine of ten, but about one magnetic run in fifty ended in another state."}, "notes": ["The moments are spins alone, and a site's is that within a sphere whose radius is about 0.4 of its atom's shortest bond.", "A label such as Ti1 counts that element's sites, in the structure's order.", "The values with spin–orbit coupling rest on a further run, with no atom moved and the spins started along c. All the others leave it out.", "The polarisation is averaged over about 0.1 eV.", "r²SCAN can give a metal moments that are too large, or that the real one lacks, and can choose the wrong order."], "caution": "Some of these results are doubtful; see the notes after them.", "values": {"magnetic_order": "ferrimagnetic", "kind_of_order_is_decided_in_this_method": false, "net_moment_μB_per_formula_unit": 5.39, "magnetisation_T": 0.22, "site_moments_μB": {"Ti1": 0.39, "Ti2": 0.23, "Ti3": -0.43, "Ti4": 0.52, "Ti5": 0.57, "Ta": 0.06, "Sn1": -0.05, "Sn2": -0.03}, "spin_polarisation_at_fermi_level_percent": 24, "with_spin_orbit": {"sizes_of_spin_moments_μB": {"Ti": {"from": 0.23, "to": 0.58}}, "net_spin_moment_μB_per_formula_unit": 5.45}, "without_it_on_the_same_k_points": {"sizes_of_spin_moments_μB": {"Ti": {"from": 0.22, "to": 0.58}}, "net_spin_moment_μB_per_formula_unit": 5.47}, "list_of_orders": [{"order": "the ground state's order (spins opposed in none of the Ti4–Ti4 pairs at 2.50 Å, none of the Ti1–Ti1 pairs at 2.58 Å, none of the Ti2–Ti2 pairs at 2.64 Å, all of the Ti3–Ti4 pairs at 2.65 Å, none of the Ti1–Ti5 pairs at 3.11 Å and all of the Ti3–Ti5 pairs at 3.17 Å)", "energy_meV_per_magnetic_atom": 0}, {"order": "spins opposed in none of the Ti4–Ti4 pairs at 2.50 Å, none of the Ti1–Ti1 pairs at 2.58 Å, none of the Ti2–Ti2 pairs at 2.64 Å, all of the Ti3–Ti4 pairs at 2.65 Å, all of the Ti1–Ti5 pairs at 3.11 Å and all of the Ti3–Ti5 pairs at 3.17 Å", "energy_meV_per_magnetic_atom": 0.9}, {"order": "spins opposed in all of the Ti4–Ti4 pairs at 2.50 Å, none of the Ti1–Ti1 pairs at 2.58 Å and none of the Ti1–Ti5 pairs at 3.11 Å (0.5 μB on only 2/3 of the Ti)", "energy_meV_per_magnetic_atom": 4.1}]}, "structure": {"cell": {"a": 5.243, "b": 5.276, "c": 10.396}, "sites": [["Ti", "2i", 0.2542, 0, 0], ["Ti", "2j", 0.2514, 0, 0.5], ["Ti", "2r", 0, 0.5, 0.1247], ["Ti", "2r", 0, 0.5, 0.3797], ["Ti", "4v", 0.5, 0.2505, 0.2409], ["Ta", "1f", 0.5, 0.5, 0], ["Sn", "1h", 0.5, 0.5, 0.5], ["Sn", "2q", 0, 0, 0.2517]], "relaxed_in": "r²SCAN", "starting_structure": "a calculated one from the Alexandria database"}, "ground_state": {"method": "r²SCAN", "program": "dft", "energy_above_hull_meV_per_atom": 24}, "notes_on_the_results": {"notes": ["By their coarse meshes of k-points, the list's energies can be several meV off.", "The magnetic order is undecided, since the lowest states are too close to rank with confidence. One of them has a net moment of 2.7 μB per formula unit, and the values are for another. Spins are parallel out to 2.59 Å, and opposed in all of the Ti3–Ti4 pairs at 2.65 Å and in none of the Ti1–Ti1 pairs at 2.67 Å. That leaves out the Ti atoms with smaller moments.", "This is the lowest state found from 55 collinear starts. The list's distances and energies, per magnetic atom, are from rougher runs with fewer k-points, on the structure relaxed from parallel spins. Some spins of a parallel start turned over by themselves, so there is no relaxed parallel state to compare with. One of the rougher runs did end with its spins parallel, at +7.7 on the list's scale. The list leaves out further states, from +5.3 up. The atoms that count as magnetic here are 5/6 of the Ti."]}}